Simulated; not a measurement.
{"formula": "Ru2TiGe", "space_group": "Fm-3m", "property": "infrared spectrum", "method": {"name": "r²SCAN, from the harmonic vibrations at Γ and the Born charges", "program": "dft", "known_error": "In our tests of r²SCAN on 200 measured infrared and Raman lines of 41 crystals, half of the frequencies were within 1.6% and nine in ten within 7%, soft ones worst, but no intensity was compared with a measurement."}, "notes": ["By symmetry, the optical modes are T2g, seen in Raman spectra alone; and 2T1u, seen in infrared spectra alone.", "The lines are at their harmonic, transverse frequencies. Stability away from Γ wasn't calculated. Intensities are areas, averaged over directions and for a mole of the formula as it's written. A relative one has the largest as 100, and is null where symmetry forbids the line. Only the main shares of the kinetic energy are given. A line with no motion named may still stretch bonds.", "The remaining notes are on the crystal's structure and ground state.", "In an intermetallic compound, boride, carbide or silicide of a transition metal, the gap in r²SCAN can be too wide as well as too narrow."], "values": {"infrared_active_lines": 2, "strongest_line_cm-1": null}, "structure": {"cell": {"a": 6.039}, "sites": [["Ru", "8c", 0.25, 0.25, 0.25], ["Ti", "4a", 0, 0, 0], ["Ge", "4b", 0.5, 0.5, 0.5]], "relaxed_in": "r²SCAN", "starting_structure": "a calculated one from the Materials Cloud three-dimensional crystals database, as copied in the data set Massive Atomic Diversity"}, "ground_state": {"method": "r²SCAN", "program": "dft", "energy_above_hull_meV_per_atom": 0, "magnetic_order": "none"}, "notes_on_the_results": {"notes": ["In r²SCAN the gap is only 0.07 eV, which is too small for us to rely on the response to a field. So the spectrum's numbers are only as calculated, and none but the number of lines counts as a value.", "The Born charges, as means over directions and each element's atoms, are −5.39 for Ru, 6.15 for Ti and 4.63 for Ge. A flat surface's strongest phonon polariton, at which the permittivity is −1, lies at 326 cm⁻¹.", "The highest longitudinal wave lies at 328 cm⁻¹."]}, "run_times": {"this_property": ["r²SCAN DFPT Γ-point phonons, permittivity and Born charges with their ground state (4 atoms, 9×9×9 k-mesh, 12×12×12 k-mesh for the field's response in a reduced basis): 81 s on 4 vCPUs (AMD EPYC)."]}}